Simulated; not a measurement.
{"formula": "RbTaCl6", "space_group": "C2/c", "property": "lattice thermal conductivity", "of": {"temperature_K": 600}, "method": {"name": "the phonons' Boltzmann equation with three-phonon, four-phonon and isotope scattering, and wave-like tunnelling between branches, on forces from r²SCAN+rVV10", "program": "The DFT code, phono3py 4.13 and FourPhonon 1.3, with our own scripts for the force constants", "known_error": "In our tests near 300 K, some in PBEsol, crystals that were too anharmonic for this method or had imaginary modes came out at 0.3 to 4 times the measured value."}, "notes": ["The crystal is taken as perfectly ordered, and any mixing of its elements on one kind of site, as in a solid solution, would usually lower the conductivity, and greatly if their masses differ widely.", "An element's sites are numbered in the order in which the structure lists them.", "Wavevectors q are in the reciprocal axes of the conventional cell.", "The values leave out spin–orbit coupling.", "The remaining notes are on the crystal's structure and ground state.", "The gap of a halide in r²SCAN+rVV10 is typically 25 to 35% too narrow, by our tests."], "caution": "Some of these results are doubtful; see the notes after them.", "values": {"conductivity_W_per_m_K": null}, "structure": {"cell": {"a": 11.859, "b": 6.144, "c": 11.963, "beta": 101.55}, "sites": [["Rb", "4e", 0, 0.0983, 0.25], ["Ta", "4c", 0.25, 0.25, 0], ["Cl", "8f", 0.0782, 0.4004, 0.8945], ["Cl", "8f", 0.147, 0.0618, 0.5351], ["Cl", "8f", 0.214, 0.413, 0.1678]], "relaxed_in": "r²SCAN+rVV10", "starting_structure": "a calculated one from the Materials Project"}, "ground_state": {"method": "r²SCAN+rVV10", "program": "dft", "energy_above_hull_meV_per_atom": 0, "magnetic_order": "none"}, "notes_on_the_results": {"notes": ["The conductivity isn't settled, since at 600 K the calculated widths of its phonons are on average 15.3% of their frequencies, counting none as over 100%, and we trust this perturbation theory only up to 8%. Without four-phonon scattering, whose calculated rates are unsure once they are so high, the mean width would be 7.4%. The fitted force constants give no imaginary phonon.", "The solution itself came to 0.31 W/(m K), as a mean over directions. That and the figures below may be far off, and count as no values. In our tests, crystals that were too anharmonic mostly came out at 0.4 to 0.9 times their measured conductivities, but CuI at 4 times. The force constants were fitted to the forces in 86 randomly displaced supercells, with Born charges found by perturbation theory with r²SCAN.", "By direction, the solution came to 0.33 W/(m K) along a, 0.29 along b and 0.32 along c.", "The heat capacity is 1.52 MJ/(m³ K). In displacements as large as classical thermal motion's, the cubic forces are 27% of the harmonic ones. The strongest bonds set that figure, which says little of a loosely held atom. Over all the modes, most of which carry little heat, the phonons' widths are on average 15.3% of their frequencies, and would be 7.4% without four-phonon scattering. Four-phonon collisions make 29% of the scattering of those that carry the heat.", "Half of the heat is carried by phonons below 28 cm⁻¹, and nine tenths below 162, in a spectrum that reaches 379 and whose widest gap runs from 194 to 296. Half is carried by free paths of over 2.6 nm, in modes that hold 1.00% of the heat capacity. Half is carried by phonons that are faster than 1.4 km/s, and half by those that live longer than 1.6 ps. These medians follow whichever modes still carry the heat, so more scattering can raise them.", "By frequency, in steps of 50 cm⁻¹ from zero, the shares of the heat are 82, 6, 1, 3, 0, 0 and 7%, with 1% above 350. By branch, counted from the lowest at each wavevector, the first 6 carry 18, 22, 25, 7, 7 and 2%, and the other 42 together 18%.", "These are the 8 modes with the largest shares of the heat on this mesh of 450 wavevectors, each with its number of equivalent wavevectors, its frequency, speed and lifetime, and their joint share: branch 3 at q = (0, 0, 1/5), ×2, 17 cm⁻¹, 2.9 km/s, 8.5 ps, 3.9%; branch 3 at q = (1/5, 0, 0), ×2, 17 cm⁻¹, 2.9 km/s, 7.0 ps, 3.2%; branch 3 at q = (0, 1/9, 0), ×2, 16 cm⁻¹, 2.6 km/s, 5.7 ps, 2.4%; branch 3 at q = (0, 1/9, 1/5), ×4, 22 cm⁻¹, 2.5 km/s, 3.1 ps, 2.0%; branch 3 at q = (1/5, 1/9, 0), ×4, 22 cm⁻¹, 2.5 km/s, 2.9 ps, 1.8%; branch 3 at q = (1/5, 1/9, −1/5), ×4, 25 cm⁻¹, 2.5 km/s, 2.6 ps, 1.6%; branch 2 at q = (1/5, 0, −1/5), ×2, 13 cm⁻¹, 1.8 km/s, 8.2 ps, 1.5%; branch 2 at q = (0, 1/9, 1/5), ×4, 14 cm⁻¹, 1.6 km/s, 5.3 ps, 1.4%. The modes nearest Γ also stand for the longer waves that the mesh misses, so their shares, and those of the lowest frequencies, depend on the mesh. The four-phonon rates are sampled at random, so the lifetime and share of a mode that is scattered mostly that way can be far off.", "It would be 23% higher without four-phonon scattering, the same with one isotope of each element, and the same by relaxation times. Tunnelling between modes gives 57% of it, or 0.18 W/(m K), which is left out of the shares of the heat above. Our own correction for the longest sound waves, which phono3py's mesh samples poorly, gives 6% of the conductivity. In grains of 100 nm, whose walls scatter every phonon, it is 0.31 W/(m K), or 100% as much. That includes 0.18 W/(m K) of tunnelling, which was calculated again with the walls' scattering added to the modes' widths. Of the heat in those grains, tunnelling aside, half is carried below 29 cm⁻¹ and nine tenths below 166, and the lowest three branches carry 64%. With tunnelling, the conductivity within such a grain is 0.32 W/(m K) along a, 0.29 along b and 0.31 along c. Tunnelling isn't calculated again for the mean values without four-phonon scattering and with one isotope of each element, but is held at 0.18 W/(m K).", "By the fitted force constants, the lowest optical mode at Γ is 32 cm⁻¹, moving the atoms mostly along a, with 50% of its kinetic energy on Cl (18% on Cl2 and 17% on Cl1) and 44% on Ta; and the lowest mode of the waves that double the cell, at q = (0, 0, 1/2), is 20 cm⁻¹, moving the atoms mostly along a, with 44% of its kinetic energy on Cl (15% on Cl2 and 15% on Cl1), 37% on Ta and 18% on Rb. Under 40 cm⁻¹ the fit can be off by tens of cm⁻¹, and can hide a weak instability. A mode can be low because its atoms are heavy, so these shares needn't show which atom is held most loosely.", "At 600 K its phonons are strongly damped. Heat then also shifts their frequencies, which is left out, and can change the value by a third or more.", "A separate calculation of its harmonic spectrum, by frozen waves, found no imaginary mode at its own wavevectors."]}, "run_times": {"this_property": ["Drawing of randomly displaced supercells: 1 s on 4 vCPUs (AMD EPYC).", "r²SCAN+rVV10 single point, 82 runs: from 5 s (48 atoms, 4 k-points) to 27 s (80 atoms, 6 k-points) on 16 vCPUs, summing to 17 min.", "r²SCAN+rVV10 single point, 8 runs: from 33 s (48 atoms, 2 k-points) to 42 s (64 atoms, 1 k-point) on 4 vCPUs (Intel Xeon), summing to 4.8 min.", "r²SCAN DFPT permittivity and Born charges with their ground state (16 atoms, 24 k-points, further k-points of its own for the field's response): 21 s on 16 vCPUs (Intel Xeon).", "phono3py and FourPhonon, phonon Boltzmann transport with three-phonon scattering and randomly sampled four-phonon processes, after a fit of force constants to given forces (16 atoms, 450 three-phonon q-points): 4.8 min on 16 vCPUs (AMD EPYC).", "Together these used 6.3 vCPU-hours."]}}